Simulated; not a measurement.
{"formula": "CsB3O5", "space_group": "P2_12_12_1", "property": "relaxed structure and ground state", "method": {"name": "r²SCAN+D4", "program": "dft", "in_general": "The crystal is relaxed with density functional theory in a plane-wave PAW code, using r²SCAN+D4, with spin. That is r²SCAN, a meta-GGA functional, with the D4 correction for dispersion forces. DFT starts from a learned potential's guess (PET-MAD or PET-OMat) where that lies near the starting structure, and from the starting structure too where the guess goes far. A few collinear magnetic orders are tried wherever a moment survives, and the relaxation keeps the starting symmetry unless such an order lowers it. All this is at 0 K, for perfectly ordered crystals, without zero-point energy, spin–orbit coupling or a Hubbard U. D4 adds an attraction between pairs of atoms, whose strength goes by their elements, their numbers of neighbours and their estimated charges, and a term for triples. For many elements the pairs' strength can change abruptly with the number of neighbours, which put steps of up to 40 meV per atom in the energies of their measured crystals as we scaled the cells. Such steps turned up with Be, Na, Mg, K, Ca, Cr, Mn, Fe, Co, Ni, Rb, Sr, Tc, Ru, Pd, In, Sn, Cs, Ba, Eu, Re, Os, Tl and Pb, though seldom with some of them. Smaller ones, of up to about 7 meV per atom, also turned up with some of the other elements, most often Mo and W."}, "notes": ["The dispersion term of r²SCAN+D4 can change abruptly with an atom's number of neighbours. As we scaled measured crystals' cells, this put steps of up to 5 meV per atom in the energies of some with Cs. We didn't check this crystal or its elements' references for such a step. One could make its cell and energy wrong."], "structure": {"cell": {"a": 6.19, "b": 8.498, "c": 9.171}, "sites": [["Cs", "4a", 0.018, 0.2396, 0.1298], ["B", "4a", 0.0287, 0.9244, 0.8059], ["B", "4a", 0.0779, 0.1474, 0.6476], ["B", "4a", 0.231, 0.6287, 0.0319], ["O", "4a", 0.0353, 0.7704, 0.7684], ["O", "4a", 0.0791, 0.5633, 0.9451], ["O", "4a", 0.129, 0.4785, 0.5981], ["O", "4a", 0.1705, 0.0295, 0.746], ["O", "4a", 0.2544, 0.2151, 0.5607]], "relaxed_in": "r²SCAN+D4", "starting_structure": "a measured one from the Crystallography Open Database", "before_relaxation": {"space_group": "P2_12_12_1", "cell": {"a": 6.213, "b": 8.521, "c": 9.17}, "sites": [["Cs", "4a", 0.0196, 0.2412, 0.1293], ["B", "4a", 0.0288, 0.9247, 0.8051], ["B", "4a", 0.0755, 0.149, 0.6477], ["B", "4a", 0.2342, 0.629, 0.0306], ["O", "4a", 0.0376, 0.772, 0.7672], ["O", "4a", 0.0857, 0.5656, 0.9435], ["O", "4a", 0.127, 0.4786, 0.5974], ["O", "4a", 0.1679, 0.0306, 0.7449], ["O", "4a", 0.248, 0.2147, 0.5589]]}}, "values": {"volume_Å3_per_atom": 13.4, "density_g_per_cm3": 3.38, "formation_energy_eV_per_atom": -2.605, "band_gap_eV": 6.2, "least_direct_gap_eV": 6.2, "magnetic_order": "none"}, "measured": ["Measured at an unlisted temperature: a = 6.213 Å, b = 8.521 Å and c = 9.170 Å (Krogh-Moe, Acta Crystallographica B, 1974; COD 2105428). The relaxed volume is 0.6% smaller. In the measured cell, the relaxed fractional coordinates put every atom within 0.05 Å of its measured place."], "notes_on_the_results": {"notes": ["Relaxed CsB₃O₅: space group P2_12_12_1, 36 atoms in the primitive cell, 13.40 Å³ per atom, 3.38 g/cm³", "Neighbours: Cs has 10 O at 3.04 to 3.80 Å [1 more O at 3.93 Å]. B1 and B3 have 3 O at 1.35 to 1.40 Å. B2 has 4 O (2 at 1.47 and 2 at 1.48 Å). O1 has 2 B at 1.35 and 1.48 Å (123° apart) and 3 Cs (1 at 3.04, 1 at 3.65 and 1 at 3.68 Å). O2 has 2 B at 1.35 and 1.48 Å (127° apart) and 2 Cs at 3.25 and 3.80 Å. O3 and O4 have 2 B at 1.37 to 1.47 Å (116 to 120° apart) and 2 Cs at 3.13 to 3.26 Å. O5 has 2 B at 1.36 and 1.47 Å (123° apart) and 1 Cs at 3.30 Å. The shortest Cs–B distance is 3.53 Å and Cs–Cs 3.91 Å.", "Formation energy: −2.605 eV per atom, from bcc Cs (space group Im-3m), α-rhombohedral B (space group R-3m) and O₂ molecules.", "Magnetism: no moments survive from a start with parallel spins.", "Band gap (r²SCAN+D4): 6.20 eV, direct, at Γ."]}, "run_times": {"this_calculation": ["The learned potential PET-MAD, first guess at the structure, which DFT may not use (36 atoms): 16 s on 4 vCPUs (Intel Xeon).", "r²SCAN+D4 single point, 2 runs (36 atoms): 15 s (24 k-points, spin-polarised) and 16 s (72 k-points) on 16 vCPUs (Intel Xeon).", "r²SCAN+D4 relaxation (36 atoms, 24 k-points, 6 steps): 10 s on 16 vCPUs (AMD EPYC).", "r²SCAN+D4 single point with band energies (36 atoms, 24 k-points, bands at 57 k-points): 15 s on 16 vCPUs (AMD EPYC).", "r²SCAN+D4 single point with band energies (36 atoms, 24 k-points, bands at 4 k-points): 16 s on 4 vCPUs (AMD EPYC).", "Together these used 17 vCPU-minutes."]}}